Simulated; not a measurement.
{"formula": "LaYO3", "space_group": "Pnma", "property": "point defect", "of": {"defect": "Mg on La's site"}, "method": {"name": "r²SCAN supercell at one k-point, searched from several starting structures in PBEsol, corrected for its size, and set against HSE06's band edges", "program": "VASP 6.6.1, with our DFT code for the band edges and the permittivity, and pydefect 0.10.1 for the correction", "known_error": "Twenty-four acceptors' levels were 0.26 eV from measured ones on average, and mostly too deep; formation energies were 0.5 eV off for Schottky and Frenkel pairs, nearly all in halides, and a like calculation of neutral oxygen vacancies was 0.8 eV off."}, "notes": ["Charges from +1 to −1 were calculated, in a supercell of 80 atoms whose images lie 11.8 Å apart. There, at one mean-value k-point, away from Γ, VASP relaxed 17 defect structures with PBEsol, and then, with r²SCAN, the best at each charge that the defect held. A relaxation stops, often at its first step in the second functional, once it is predicted to gain under 4 meV more in the first or 8 meV in the second, and that gain is counted. One that runs out of steps may have up to 50 meV left. The size correction (after Kumagai and Oba) uses a static permittivity of 29 to 58 by axis.", "This Mg has no valence electron left to give once the defect's charge is −1, so at +1 the further holes are on the host's atoms. Only the nearest neighbours are listed, so longer bonds may be left out. HSE06 often makes so wide a gap too narrow, by a few tenths of an eV or, in the widest, by over 2 eV, so levels may lie further from one edge or both than is given, and one just inside the true gap may be missed. The edges' error also passes into the formation energies of charged states, and of those with a shallow or localised carrier.", "The remaining notes are on the crystal's structure and ground state.", "The gap in r²SCAN is typically 20 to 30% too narrow, by our tests."], "caution": "Some of these results are doubtful; see the notes after them.", "structure": {"cell": {"a": 6.089, "b": 8.526, "c": 5.884}, "sites": [["La", "4c", 0.049, 0.25, 0.4843], ["Y", "4a", 0, 0, 0], ["O", "4c", 0.4405, 0.25, 0.6296], ["O", "8d", 0.1937, 0.569, 0.692]], "relaxed_in": "r²SCAN", "starting_structure": "a calculated one from the Materials Project"}, "values": {"host_band_gap_eV": 6.31, "stable_charges": [1, -1], "further_charges_may_be_stable": true, "transition_levels": [{"charges": "+1/-1", "above_valence_band_eV": 0.95, "below_conduction_band_eV": 5.36}], "formation_energy_with_fermi_level_at_valence_band_top_eV": {"+1": 1.37, "-1": 3.27}, "formation_energy_with_fermi_level_in_mid_gap_eV": 0.12, "growth_for_these_energies": {"favours_the_defect": "most", "chemical_potentials_from_elements_at_0_K_eV": {"Mg": -4.85, "La": -7.56}, "in_equilibrium_with": ["the phases into which the crystal would decompose, in its place", "O₂ gas at 1000 K and 1 bar", "solid La₂O₃ from the Materials Project", "solid MgO from the Materials Project"]}}, "ground_state": {"method": "r²SCAN", "program": "our DFT code", "energy_above_hull_meV_per_atom": 16, "magnetic_order": "none"}, "notes_on_the_results": {"notes": ["Aligned by the mean electrostatic potential, HSE06's valence-band top lies 0.73 eV below r²SCAN's, and its conduction-band bottom 0.56 eV above r²SCAN's, whose gap is 5.02 eV with the supercell's settings. Unless it is said below, a deep level stays put while those edges move, so its depth changes by that edge's shift.", "With r²SCAN, VASP also ran the states that are stable or nearly so in a larger supercell, of 200 atoms whose images lie 15.8 Å apart, but not every run there finished and came to rest. So they all keep the first cell's energies.", "The level (+1/−1) takes more than one electron at once, but there the charge 0 lies 0.02 eV higher with its hole self-trapped (and its self-interaction taken out), so near that a negative U isn't shown.", "At a charge of −1, it has 4 O at 1.98 to 2.15 Å, where La had 6 O at 2.37 to 2.79 Å (of which 3 O are now 3.97 to 4.25 Å away), and lies 1.3 Å off the site. At a charge of +1, it has 5 O at 1.96 to 2.45 Å, where La had 6 O at 2.37 to 2.79 Å (of which 2 O are now 3.30 to 3.78 Å away), and lies 0.7 Å off the site, and 2 O atoms have moved 0.8 Å towards the defect's site, and two O have formed a bond of 1.54 Å.", "These energies put the crystal 16 meV per atom above its competing phases of other formulas, which is within the functional's error, so it is taken as level with them, which narrows the chemical potentials' range or fixes them.", "The following capture's numbers are only for information, and aren't settled, since one of its two states is never stable. At a charge of 0 the defect can capture an electron from the conduction-band bottom, which frees 5.38 eV. The atoms then move, by 3.7 amu^½ Å in mass-weighted distance, and give 1.17 eV to phonons, so the emission peaks at 4.21 eV. Of that relaxation, 0.35 eV is the correction for the cell's size, mostly for the ions' polarisation beyond it. The motion and its forces are only those within the cell. By the forces that set off that motion, the phonons' mean energy is 41 meV, and so the Huang–Rhys factor is 28. That makes the band 0.52 eV wide at half its height in the cold, and 0.64 eV at 300 K. The two states' parabolas cross 3.8 eV up, which is the classical barrier to capture without light. Any error in HSE06's gap passes into these energies. This capture is at the level (0/−1), 0.93 eV above the valence-band top and 5.38 eV below the conduction-band bottom. That isn't among the levels above, since the state at a charge of 0 misses being stable by 0.02 eV where it comes nearest. In that state the hole traps itself. 77% of its orbital is on one O. The O's 2 bonds to Y, of 2.20 Å, lengthen by 0.13 Å, and its bond to La, of 2.31 Å, lengthens by 0.22 Å.", "Much of the conduction-band bottom lies on La, whose 4f levels r²SCAN misplaces, so the defect's levels are less sure than usual.", "With the Fermi level at the valence-band top, the formation energy is 2.34 eV at a charge of 0. By these runs that charge is never stable.", "O₂ is taken as no richer than at 1000 K and 1 bar, and all else is at 0 K. With the Fermi level less than 3.04 eV below the conduction-band bottom its energy is below zero, so it would form until it had pushed the Fermi level back."]}, "run_times": {"this_property": ["Our DFT code, r²SCAN single point (20 atoms, 36 k-points): 6 s on 4 vCPUs (AMD EPYC 9R45).", "Our DFT code, HSE06 single point with band energies (20 atoms, 24 k-points, bands at 8 k-points): 1.9 min on 16 vCPUs (AMD EPYC).", "Our DFT code, r²SCAN single point with band energies (20 atoms, 64 k-points, bands at 4 k-points): 11 s on 4 vCPUs (AMD EPYC).", "Our DFT code, r²SCAN DFPT Γ-point phonons, permittivity and Born charges with their ground state (20 atoms, 36 k-points, further k-points of its own for the field's response): 5 s on one H100 GPU.", "pydefect, finite-size charge corrections, 27 runs: 2 to 3 s each on 4 vCPUs, summing to 68 s.", "Its runs, timed or not, include those on the perfect crystal, and any on an element, but not those behind its hull of competing phases."]}}